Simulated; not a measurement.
{"material": "amorphous MgAl₂O₄", "defect": "interstitial F", "method": "These results are calculated by density functional theory, in the hybrid HSE06 unless a key names another functional. The film is modelled by 6 periodic cells, with no surface, which were chosen from 8 for a low energy and a wide gap. First the learned potential PET-MAD-S 1.6 quenched them from the melt at about 60 K/ps, with springs to keep hot anions from pairing. r²SCAN then aged each by keeping whichever of over 100 local disturbances lowered it, and r²SCAN+rVV10 relaxed it to zero stress. Plain r²SCAN then relaxed its atoms once more. Each site is a random hollow of a cell. The film only relaxes about the defect, and isn't melted or annealed with it, so an impurity that was there during growth may be bonded otherwise. The search can move the defect by a bond or more, and to another place at each charge. Our plane-wave PAW DFT code relaxed each charge at fixed volume and spin, first in r²SCAN (500 eV) from distorted starts and from the neighbouring charges' structures, and then in HSE06 (450 eV) from the best of those, at the k-point (¼, ¼, ¼), with Γ too for the band edges. Spin–orbit coupling and zero-point motion are left out. Charged cells have Kumagai and Oba's correction, and vertical levels that of Gake et al., both in our own code, with the film's dielectric constants from perturbation theory in r²SCAN, at Γ in one to three of its cells.", "known_error": "In our tests, mostly on vacancies, H and main-group guests in oxides and nitrides, a site's thermodynamic level in HSE06 moved by 0.05 eV in VASP at the same structures (root mean square), by 0.2 in a cell four times as large, and by 0.2 with 60% more starts, which moved a mean of six sites by 0.1. Most hardly moved, and a few by 1 eV or more. Those starts moved HSE06's vertical levels by 0.4 eV, and formation energies in both HSE06 and r²SCAN by 0.2, apart from two sites in Si₃N₄. Where we compared them, HSE06's gaps of such cells lay from about 1.5 eV under measured ones (SiO₂ and AlN) to about 1 over (Nb₂O₅), so whether a level near an edge is in a real film's gap isn't settled.", "check_against_measurements": "In HSE06, eleven vertical levels in amorphous oxides were 0.9 eV from measured absorption, photoemission and detrapping energies (root mean square), which misses our bar of 0.6, though an absorption also has the attraction that these leave out. The error in a change was 1.2 eV, against 2.1 for predicting none. HSE06's thermodynamic levels in two silicate glasses failed against redox potentials in melts: under 80% of pairs were in order, and changes were worse than predicting none. A melt compensates each charge and these cells don't, and the errors follow the defect's charge, by about 1 eV for each unit.", "definitions": "A level is the Fermi level at which two relaxed charges are equal in energy, whatever barrier lies between them. A vertical level keeps the atoms of its first charge, and has no attraction between electron and hole. Each method's edges are its own highest filled and lowest empty levels of the same cell with nothing added. They can be tail states, and they and the film's own traps can lie on the miscoordinated atoms that a fast quench leaves. U is the level at which a charge gains an electron less that at which it loses one. It is given only at sites where every carrier is on or beside the defect, so its mean needn't be the difference of the mean levels. A carrier counts as spread if under about half of it lies in a sphere of 15 atoms' volume. So small a cell can't hold a shallow, hydrogen-like state. A state with no unpaired electron is spin-restricted. Each method has its own state of each charge, which is the lowest that it found, except that one with a spread carrier has to be 0.7 eV lower to count, and one with a carrier trapped elsewhere 0.5 eV. Charges that weren't tried can be lower, as the film itself can trap further carriers. A bond is any contact within 0.45 Å of the covalent radii's sum that no third atom bridges at over 80°. Formation energies have the Fermi level at the method's own valence edge, and exchange atoms with F₂ molecules. They leave out what the glass itself gained, where undoing the defect shows a gain. An atom's spin or share is that in its Voronoi cell.", "charges_tried": ["0", "−1"], "site": "2 of 6", "place_angstrom": [4.63, 3.42, 5.51], "the_host_cells_atoms_by_number_of_bonds_in_r2scan": {"Al": {"4": 19, "5": 10, "6": 1}, "Mg": {"4": 4, "5": 9, "6": 2}, "O": {"3": 37, "4": 21, "5": 2}}, "structure_before_relaxing_made_from_the_r2scan_host": {"lattice_angstrom": [[10.56, -0.087, -0.079], [-0.087, 10.398, -0.064], [-0.079, -0.064, 10.537]], "positions_angstrom": {"Al1": [5.94, 4.64, 3.95], "Al2": [5.95, 8.76, 10.22], "Al3": [5.32, 10.09, 2.38], "Al4": [1.57, 4.06, 5.1], "Al5": [8.89, 0.0, 6.68], "Al6": [9.71, 3.0, 6.85], "Al7": [7.87, 10.24, 4.1], "Al8": [3.29, 1.62, 6.0], "Al9": [7.21, 6.09, 9.44], "Al10": [3.18, 3.06, 10.16], "Al11": [3.85, 9.22, 8.39], "Al12": [7.29, 5.31, 6.71], "Al13": [7.19, 7.39, 4.43], "Al14": [5.62, 9.8, 5.71], "Al15": [7.66, 0.69, 9.35], "Al16": [1.58, 4.3, 8.34], "Al17": [3.23, 5.03, 2.87], "Al18": [1.91, 7.24, 1.39], "Al19": [8.94, 4.17, 0.92], "Al20": [9.5, 0.74, 1.58], "Al21": [7.02, 2.3, 2.41], "Al22": [2.99, 9.63, 4.07], "Al23": [2.11, 7.1, 7.51], "Al24": [0.29, 9.25, 0.01], "Al25": [0.28, 5.65, 2.69], "Al26": [8.62, 8.23, 8.34], "Al27": [1.85, 6.88, 4.58], "Al28": [1.07, 2.92, 1.7], "Al29": [1.96, 0.83, 8.61], "Al30": [5.17, 1.2, 8.77], "Mg31": [10.23, 6.02, 9.62], "Mg32": [6.69, 2.31, 6.57], "Mg33": [3.83, 2.1, 2.9], "Mg34": [4.25, 4.38, 7.03], "Mg35": [10.3, 2.08, 9.4], "Mg36": [4.41, 6.1, 9.24], "Mg37": [8.94, 4.28, 4.41], "Mg38": [4.57, 6.79, 5.51], "Mg39": [6.35, 3.65, 9.91], "Mg40": [0.56, 1.37, 4.51], "Mg41": [9.75, 6.82, 6.17], "Mg42": [5.39, 6.77, 1.65], "Mg43": [0.98, 9.42, 6.35], "Mg44": [2.75, 0.15, 0.73], "Mg45": [10.33, 8.89, 3.32], "O46": [0.87, 0.31, 9.89], "O47": [1.13, 6.06, 8.43], "O48": [6.85, 2.01, 8.51], "O49": [5.71, 8.7, 1.39], "O50": [0.41, 5.51, 4.59], "O51": [5.92, 5.77, 0.06], "O52": [4.77, 2.57, 9.85], "O53": [8.52, 5.19, 10.15], "O54": [1.61, 4.31, 2.65], "O55": [6.11, 6.34, 3.42], "O56": [0.61, 6.15, 0.96], "O57": [1.29, 9.89, 4.38], "O58": [5.68, 4.97, 5.69], "O59": [5.03, 10.1, 7.43], "O60": [9.62, 1.39, 7.53], "O61": [6.12, 9.73, 3.87], "O62": [10.45, 3.32, 0.46], "O63": [2.68, 2.33, 1.16], "O64": [8.12, 0.9, 2.69], "O65": [4.63, 2.36, 6.94], "O66": [4.52, 8.06, 9.48], "O67": [2.53, 2.45, 4.56], "O68": [10.39, 3.8, 8.21], "O69": [9.96, 8.0, 9.45], "O70": [9.0, 1.08, -0.07], "O71": [9.61, 8.75, 6.77], "O72": [0.25, 1.66, 2.55], "O73": [1.13, 7.42, 6.07], "O74": [-0.03, 3.13, 5.34], "O75": [9.53, 0.26, 4.97], "O76": [7.96, 9.85, 8.13], "O77": [8.36, 6.48, 7.75], "O78": [3.07, 4.66, 9.46], "O79": [8.13, 3.71, 6.42], "O80": [8.14, 6.05, 5.21], "O81": [3.52, 0.34, 9.36], "O82": [7.22, 0.48, 5.85], "O83": [3.3, 7.98, 4.54], "O84": [6.11, 8.03, 5.73], "O85": [5.53, 1.43, 2.25], "O86": [2.94, 5.44, 4.57], "O87": [2.28, 4.03, 6.73], "O88": [1.94, 0.85, 6.87], "O89": [2.26, 8.82, 7.86], "O90": [4.11, 0.25, 5.17], "O91": [1.86, 2.53, 9.07], "O92": [3.5, 10.23, 2.47], "O93": [10.05, 9.51, 1.48], "O94": [7.49, 3.19, 0.99], "O95": [1.05, 7.36, 3.04], "O96": [9.29, 4.79, 2.52], "O97": [6.24, 5.06, 8.22], "O98": [1.91, 8.72, 0.55], "O99": [3.41, 6.4, 1.8], "O100": [7.15, 3.38, 3.81], "O101": [6.13, 0.09, 10.0], "O102": [7.28, 7.84, 9.6], "O103": [3.73, 6.42, 7.29], "O104": [4.6, 3.99, 2.98], "O105": [8.44, 8.5, 3.86], "F106": [4.63, 3.42, 5.51]}}, "gap_in_hse06_ev": 5.35, "gap_in_r2scan_ev": 4.29, "levels": [{"charges": "0/−1", "above_valence_edge_in_hse06_ev": 0.7, "below_conduction_edge_in_hse06_ev": 4.64, "above_valence_edge_in_r2scan_ev": 0.12, "notes_on_hse06": ["Here a carrier lies mainly on the film's atoms beyond the defect's first neighbours at charge 0, in a trap that the film has anyway or that the defect made."]}], "states_in_hse06": [{"charge": "0", "unpaired_electrons": 1, "carriers": "some trapped elsewhere in the film", "lowest_of_the_charges_tried_at_fermi_levels": "below 0.70 eV", "formation_energy_in_hse06_ev": -1.06, "formation_energy_in_r2scan_ev": -1.57, "bonds_of_the_added_F": "Mg at 2.04, Mg at 2.04 Å", "atoms_with_most_spin": [{"atom": "O78", "spin": 0.64, "from_the_added_atom_angstrom": 5.4, "bonds": "Al at 1.81, Mg at 2.04, Al at 2.24 Å"}, {"atom": "O47", "spin": 0.18, "from_the_added_atom_angstrom": 6.4, "bonds": "Al at 1.75, Al at 1.78, Mg at 1.98 Å"}, {"atom": "O52", "spin": 0.18, "from_the_added_atom_angstrom": 5.1, "bonds": "Al at 1.69, Al at 1.85, Mg at 1.92 Å"}], "other_minima": [{"uncorrected_energy_over_this_in_hse06_ev": 0.05, "unpaired_electrons": 1}], "unpaired_electrons_tried_in_either_method": [1], "starts": {"HSE06": 2, "r²SCAN": 13}, "largest_force_ev_per_angstrom": 0.032, "relaxed_positions_of_atoms_that_moved_over_0.15_angstrom": {"Al16": [1.51, 4.17, 8.26], "Al23": [2.21, 7.0, 7.61], "Mg31": [10.36, 6.04, 9.7], "Mg32": [6.55, 2.31, 6.4], "Mg33": [4.05, 2.16, 3.23], "Mg36": [4.65, 6.13, 9.13], "O47": [1.48, 5.89, 8.75], "O65": [4.43, 2.3, 7.24], "O73": [1.12, 7.24, 6.24], "O78": [3.34, 4.61, 9.48], "O90": [4.06, 0.13, 5.25], "O100": [7.24, 3.48, 3.63], "F106": [5.21, 2.43, 4.87]}}, {"charge": "−1", "unpaired_electrons": 0, "lowest_of_the_charges_tried_at_fermi_levels": "above 0.70 eV", "formation_energy_in_hse06_ev": -0.36, "formation_energy_in_r2scan_ev": -1.45, "correction_included_in_hse06_ev": 0.13, "bonds_of_the_added_F": "Mg at 2.08, Mg at 2.10 Å", "unpaired_electrons_tried_in_either_method": [0], "starts": {"HSE06": 1, "r²SCAN": 9}, "largest_force_ev_per_angstrom": 0.025, "relaxed_positions_of_atoms_that_moved_over_0.15_angstrom": {"Mg32": [6.53, 2.31, 6.44], "Mg33": [4.01, 2.17, 3.15], "O65": [4.45, 2.29, 7.24], "O100": [7.25, 3.49, 3.66], "F106": [5.19, 2.48, 4.86]}}]}